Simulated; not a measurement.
{"formula": "Mg2C", "space_group": "Fm-3m", "property": "point defect", "of": {"defect": "B on C's site"}, "method": {"name": "HSE06 supercell at one k-point, with the atoms held where r²SCAN left them after a search in PBEsol, and corrected for its size", "program": "VASP 6.6.1, with our DFT code for the band gap and the permittivities, and pydefect 0.10.1 for the correction", "known_error": "Only two deep acceptors' levels were checked, which were 0.06 and 0.13 eV deeper than measured."}, "notes": ["Each charge's spin was chosen at a k-point that splits degenerate levels, and in PBEsol unless another came close there, so a higher one may be the true one. Only the nearest neighbours are listed, so longer bonds may be left out.", "The remaining notes are on the crystal's structure and ground state.", "The gap in r²SCAN is typically 20 to 30% too narrow, by our tests."], "values": {"host_band_gap_eV": 1.4, "stable_charges": [1, 0, -1], "transition_levels": [{"charges": "+1/0", "above_valence_band_eV": 0.25, "below_conduction_band_eV": 1.15}, {"charges": "0/-1", "above_valence_band_eV": 0.6, "below_conduction_band_eV": 0.8}]}, "structure": {"cell": {"a": 5.422}, "sites": [["Mg", "8c", 0.25, 0.25, 0.25], ["C", "4a", 0, 0, 0]], "relaxed_in": "r²SCAN", "starting_structure": "a calculated one from the Materials Cloud three-dimensional crystals database, as copied in the data set Massive Atomic Diversity"}, "ground_state": {"method": "r²SCAN", "program": "our DFT code", "energy_above_hull_meV_per_atom": 161, "magnetic_order": "none"}, "notes_on_the_results": {"notes": ["Charges from +3 to −1 were calculated, in a supercell of 60 atoms whose images lie 10.1 Å apart. There, at one mean-value k-point, away from Γ, VASP relaxed 17 defect structures with PBEsol, and then, with r²SCAN, the best at each charge that the defect held. A relaxation stops, often at its first step in the second functional, once it is predicted to gain under 4 meV more in the first or 8 meV in the second, and that gain is counted. One that runs out of steps may have up to 50 meV left. The size correction (after Kumagai and Oba) uses a static permittivity of 15.1.", "VASP then ran HSE06 on five of the defect's structures and on the perfect cell, with the atoms held. Those are the states that were stable in r²SCAN or might become so, and the hybrid hasn't tested any other charge. The valence-band top is the perfect cell's highest level, moved by r²SCAN's step from its k-point to the true top, and the gap of 1.4 eV is HSE06's by our DFT code.", "As the Fermi level rises through the gap, the defect's charge goes from +1 to 0, then −1. (+1/0) lies 0.25 eV above the valence-band top and 1.15 eV below the conduction-band bottom. (0/−1) lies 0.60 eV above the valence-band top and 0.80 eV below the conduction-band bottom.", "Counting from the valence-band top, the study from r²SCAN's energies, in the same gap, has (+2/+1) at 0.04 eV; (+1/0) at 0.37 eV; (0/−1) at 0.75 eV.", "At a charge of −1, it has 8 Mg at 2.35 Å, where C had 8 Mg at 2.35 Å. At a charge of 0, with one unpaired electron and 43% of the atoms' spin on one B, it has 8 Mg at 2.39 Å, where C had 8 Mg at 2.35 Å. At a charge of +1, with two unpaired electrons and 43% of the atoms' spin on one B, it has 8 Mg at 2.43 Å, where C had 8 Mg at 2.35 Å."]}, "run_times": {"this_property": ["Our DFT code, r²SCAN single point (3 atoms, 6×6×6 k-mesh): 4 s on 4 vCPUs (AMD EPYC).", "Our DFT code, HSE06 single point with band energies, 2 runs (3 atoms, 7×7×7 k-mesh): 7 s (bands at 1 k-point) and 10 s (bands at 3 k-points) on 16 vCPUs (AMD EPYC).", "Our DFT code, r²SCAN single point with band energies (3 atoms, 432 k-points, bands at 4 k-points): 4 s on 4 vCPUs (AMD EPYC).", "Our DFT code, r²SCAN DFPT Γ-point phonons, permittivity and Born charges with their ground state (3 atoms, 7×7×7 k-mesh, further k-points of its own for the field's response): 9 s on 4 vCPUs (AMD EPYC).", "pydefect, finite-size charge corrections, 27 runs: 2 to 3 s each on 4 vCPUs, summing to 57 s.", "Its runs, timed or not, include those on the perfect crystal, and the semilocal search for the defect's structures."]}}